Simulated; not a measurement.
{"formula": "Ba2AgTe4", "space_group": "P-4m2", "property": "plasma frequency and Fermi velocity", "method": {"name": "r²SCAN+rVV10", "program": "The DFT code and BoltzTraP2 26.3.1", "known_error": "In our tests on 28 metals, its plasma frequencies missed the measured ones by 13% in the median and were mostly too high, most of all in the magnets Fe and FeSn, at 1.7 and 2.6 times the measured."}, "notes": ["BoltzTraP2 interpolated the bands from 1440 irreducible k-points. The sums over the Fermi surface are at 300 K, without spin–orbit coupling. The plasma frequency is Drude's, unscreened. All electrons are taken to have one mean free path λ, which isn't calculated. Correlations that make electrons heavier are left out."], "structure": {"cell": {"a": 4.604, "c": 11.229}, "sites": [["Ag", "1a", 0, 0, 0], ["Ba", "2g", 0, 0.5, 0.2443], ["Te", "1c", 0.5, 0.5, 0.5], ["Te", "1d", 0, 0, 0.5], ["Te", "2g", 0, 0.5, 0.8571]], "relaxed_in": "r²SCAN+rVV10", "starting_structure": "a calculated one from the Alexandria database"}, "values": {"plasma_frequency_eV": 4.34, "rms_fermi_velocity_1e5_m_per_s": 7.76, "resistivity_times_mean_free_path_1e-16_ohm_m2": 27.8, "lowest_plasma_frequency_eV": 0.53, "highest_plasma_frequency_eV": 5.3, "resistivity_times_mean_free_path_along_best_axis_1e-16_ohm_m2": 19.1, "resistivity_times_mean_free_path_along_worst_axis_1e-16_ohm_m2": 318}, "ground_state": {"method": "r²SCAN+rVV10", "program": "dft", "energy_above_hull_meV_per_atom": 29, "magnetic_order": "none"}, "notes_on_the_results": {"notes": ["The plasma frequency is 5.30 eV in the ab plane and 0.53 along c, with a root mean square of 4.34. On their own k-mesh, these sums have 0.41 states per eV and atom at the Fermi level.", "The resistivity times λ is 19.1 × 10⁻¹⁶ Ω m² in the ab plane and 318 along c, with a harmonic mean of 27.8.", "The remaining notes are on the crystal's structure and ground state.", "Spin–orbit coupling takes the ground state's density of states at the Fermi level from 0.40 to 0.31 per eV per atom."]}, "run_times": {"this_property": ["r²SCAN+rVV10 single point with band energies (7 atoms, 196 k-points, bands at 40 k-points): 17 s on 4 vCPUs (AMD EPYC).", "r²SCAN+rVV10 single point with band energies, 8 runs (7 atoms, 196 k-points): from 16 s (bands at 93 k-points) to 64 s (bands at 1,440 k-points) on 16 vCPUs (AMD EPYC), summing to 3.8 min.", "BoltzTraP2, band interpolation and Boltzmann transport, 5 runs (7 atoms, 5 bands): from 6 s (228 irreducible k-points) to 21 s (1,440 irreducible k-points) on 4 vCPUs (AMD EPYC), summing to 50 s.", "Together these used 66 vCPU-minutes."]}}